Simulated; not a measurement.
{"formula": "Sc2Pd9Ag", "space_group": "P4/mmm", "property": "orbital make-up of the electronic states", "method": {"name": "r²SCAN, with Löwdin's projections of the states", "program": "our DFT code", "known_error": "In our tests on 61 crystals, our DFT code and VASP agreed within 0.05 eV on a centre and 1 point on a share nine times in ten, but another choice of orbitals often changes a share by 10 to 60% of itself, and typically moves a centre by 0.1 eV, or by 0.3 for an early metal's d and 0.7 for a metal's p."}, "notes": ["Our DFT code projects the states on free atoms' orbitals, made orthogonal by Löwdin's method, and our own script averages over energy, so counts and shares are approximate.", "A shell's centre is the mean energy of the middle 80% of its filled states, over all its element's atoms, and its marks are the means around their 10% and 90% points. Its count includes its share of the bonds, so a formally empty shell has one too.", "Energies are from the Fermi level, and states are counted down to −12 eV, or −17 for Sc 3d. A shell may have gaps between its marks, so its centre is a mean and needn't be a level. Weight in a distant band can pull a mark far out, and the centre too.", "Densities of states are of both spins, and are converged to about 5%, except beside narrow peaks and in dips. Those at the Fermi level are averaged over about 0.1 eV, so beside a steep edge they take in its tail.", "The rest of the states lies in shells that aren't named, such as most elements' outer s, or in no orbital, as between the atoms. Most metals' empty p shells aren't projected on, so their neighbours' counts and shares take in part of that weight.", "The d shell of Sc is wide enough to take in part of the neighbours' states, so its weight in the filled states and at the Fermi level can be too high."], "structure": {"cell": {"a": 3.965, "c": 11.937}, "sites": [["Sc", "2g", 0, 0, 0.3315], ["Pd", "1c", 0.5, 0.5, 0], ["Pd", "2e", 0, 0.5, 0.5], ["Pd", "2h", 0.5, 0.5, 0.3347], ["Pd", "4i", 0, 0.5, 0.1687], ["Ag", "1a", 0, 0, 0]], "relaxed_in": "r²SCAN", "starting_structure": "a calculated one from the Alexandria database"}, "values": {"filled_shells": {"Sc 3d": {"electrons_per_atom": 1.7, "centre_eV": -2.68, "lower_mark_eV": -4.5, "upper_mark_eV": -0.6}, "Pd 4d": {"electrons_per_atom": 9.4, "centre_eV": -2.59, "lower_mark_eV": -4.4, "upper_mark_eV": -0.8}, "Ag 4d": {"electrons_per_atom": 9.8, "centre_eV": -4.34, "lower_mark_eV": -5.2, "upper_mark_eV": -2.0}}, "states_at_the_fermi_level_per_eV_per_atom": 0.85, "mean_states_per_eV_per_atom_in_ranges_from_the_fermi_level": {"−1.5 to 0 eV": 1.29, "−0.3 to 0 eV": 1.01, "0 to 0.3 eV": 0.57, "0 to 1.5 eV": 0.26}, "shares_at_the_fermi_level_percent": {"Pd 4d": 69, "Sc 3d": 10, "Ag 4d": 2, "the rest": 19}, "states_at_the_fermi_level_per_eV_per_atom_of_its_element": {"Sc 3d": 0.49, "Pd 4d": 0.78, "Ag 4d": 0.16}}, "ground_state": {"method": "r²SCAN", "program": "our DFT code", "energy_above_hull_meV_per_atom": 18, "magnetic_order": "none"}, "notes_on_the_results": {"notes": ["Within 1.5 eV of the Fermi level the density of states, per eV and atom and averaged over about 0.1 eV, is highest (2.23) at the lower end of that range. Within 1.5 eV of the Fermi level it is lowest (0.083) at +1.45 eV."]}, "run_times": {"this_property": ["Our DFT code, r²SCAN single point with density of states (12 atoms, 243 k-points, 1,734-point k-mesh for the density of states): 22 s on 16 vCPUs (AMD EPYC)."]}}